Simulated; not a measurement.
{"formula": "V3InSb5", "space_group": "P6/mmm", "property": "magnetic ordering temperature, exchange couplings and magnons", "method": {"name": "r²SCAN linear response, with a classical Monte Carlo", "program": "The DFT code and UppASD 6.0.2"}, "notes": ["The spins are turned slightly, with all the electrons free to relax, and the energy is mapped on E = −Σ J e·e over pairs of unit vectors, so a positive J favours parallel spins.", "The model leaves out anisotropy, which can hold a collinear order against a small gain.", "The Curie–Weiss temperature is much rougher than an ordering temperature, and can have the wrong sign where couplings compete.", "A coupling's neighbours are the number of such pairs that an atom of its first site has, on average.", "The values leave out spin–orbit coupling.", "The remaining notes are on the crystal's structure and ground state.", "A non-collinear magnetic order, of which none was calculated, may be lower.", "r²SCAN+rVV10 can give a metal moments that are too large, or that the real one lacks, and can choose the wrong order."], "caution": "Some of these results are doubtful; see the notes after them.", "values": {"curie_temperature_K": null, "mean_field_temperature_K": null, "curie_weiss_temperature_K": -520, "model_keeps_the_order": false, "magnon_bandwidth_meV": null, "mean_spins_with_what_they_induce_μB": {"V": 0.86}, "chief_couplings": [{"pair": "V–V", "distance_Å": 2.71, "neighbours": 2.67, "spins": "opposed", "J_meV": -40.2}, {"pair": "V–V", "distance_Å": 2.71, "neighbours": 1.33, "spins": "parallel", "J_meV": -30.0}, {"pair": "V–V", "distance_Å": 4.69, "neighbours": 2.67, "spins": "opposed", "J_meV": -2.2}, {"pair": "V–V", "distance_Å": 4.69, "neighbours": 1.33, "spins": "parallel", "J_meV": -1.0}, {"pair": "V–V", "distance_Å": 5.41, "neighbours": 6, "spins": "parallel", "J_meV": {"from": -3.0, "to": 5.4}}, {"pair": "V–V", "distance_Å": 8.12, "neighbours": 1.33, "spins": "parallel", "J_meV": -3.1}, {"pair": "V–V", "distance_Å": 8.12, "neighbours": 2.67, "spins": "opposed", "J_meV": -2.3}, {"pair": "V–V", "distance_Å": 11.18, "neighbours": 10.7, "spins": "opposed", "J_meV": 0.32}, {"pair": "V–V", "distance_Å": 11.18, "neighbours": 5.33, "spins": "parallel", "J_meV": 0.13}]}, "structure": {"cell": {"a": 5.415, "c": 8.583}, "sites": [["V", "3f", 0.5, 0, 0], ["In", "1b", 0, 0, 0.5], ["Sb", "1a", 0, 0, 0], ["Sb", "4h", "1/3", "2/3", 0.2686]], "relaxed_in": "r²SCAN+rVV10", "starting_structure": "a calculated one from the Open Quantum Materials Database"}, "ground_state": {"method": "r²SCAN+rVV10", "program": "dft", "energy_above_hull_meV_per_atom": 153, "magnetic_order": "ferrimagnetic", "kind_of_order_is_decided_in_this_method": false}, "notes_on_the_results": {"notes": ["In this calculation it is a metal.", "All of one atom's couplings add up to: V +95.7 meV. In such a sum each counts as positive where it favours this order. The model fades them out between 12 and 24 Å, and each sum is of the faded ones, though the chief couplings are given whole. Pairs that the crystal's symmetry relates have different couplings in this order, which no Heisenberg model on a rigid lattice would give. One cause may be that the order strains the cell, so that the pairs' lengths differ from those listed by up to 0.03 Å. The couplings are therefore averaged, and then add up to: V +75.3 meV. In the model, parallel spins lie 107 meV per spin above this order, with the structure held.", "Cooled in UppASD, the model ends in a spiral or canted state, 16 meV per spin below this order. That gain is 29.6% of the cooled state's energy. In that state the V–V pairs at 2.71 Å that are parallel in this order have a mean cosine of −0.50, and the V–V pairs at 2.71 Å that are opposed in this order have a mean cosine of −0.50. That is for the averaged couplings. With those that were calculated, a small turn lowers this order's energy markedly, so a canted state or another order may lie lower.", "In a classical Monte Carlo (UppASD) the cooled state orders at 183 K, against 413 K in mean field. Since that state isn't the collinear order that was calculated, neither of its temperatures is given as a value. Couplings from small turns may not hold so far from the calculated order, so they suggest only that turning some spins would lower it. In one direction its order has next to no stiffness, since its layers or chains are hardly coupled or since couplings cancel, and a lone layer or chain of such spins never quite orders. So the Monte Carlo's figure is only an estimate: the temperature at which the order spreads across the finite sample that was simulated, or across one of its layers. Whether and where the real crystal orders would depend on its anisotropy and on quantum fluctuations, which are left out. In a ferrimagnet the Curie–Weiss temperature describes only the susceptibility far above the transition, and says little about the transition itself.", "The response is on a k-mesh of 500 points, with a smearing of 0.1 eV.", "A metal's distant couplings converge slowly. In our test on 142 metals of up to 16 atoms, by the force theorem, a k-mesh 1.5 times as fine, with the couplings faded out by 36 Å, changed the mean-field temperature by a median 1%. It changed those stiffnesses and magnon speeds that we would give as values by a median 3%, and one in ten by over 14%, and it reversed the order's stability against small turns in 9 of the metals.", "The remaining notes are on the crystal's structure and ground state.", "The magnetic order is undecided, since most of the net moment is that of V spins, alone or in chains or layers, on which the other spins' couplings largely cancel, and no order was obtained that differs only in that these alternate.", "In its magnetic order, a distortion strains the crystal by up to 0.4% and shifts atoms by up to 0.01 Å, which is averaged out in the structure that is given."]}, "run_times": {"this_property": ["r²SCAN single point (9 atoms, 96 k-points, spin-polarised, light settings): 42 s on 4 vCPUs (Intel Xeon).", "r²SCAN single point with exchange couplings (9 atoms, 500 k-points, spin-polarised): 8.8 min on 16 vCPUs (Intel Xeon).", "UppASD, classical Heisenberg Monte Carlo temperature scan with the model's ground state (3 spins and 1,204 couplings per cell, supercells of some thousands of spins): 12 min on 2 vCPUs (AMD EPYC).", "Together these used 2.8 vCPU-hours."]}}